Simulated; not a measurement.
{"formula": "CuTaN2", "space_group": "R-3m", "property": "Seebeck coefficient against doping and temperature", "of": {"carriers": "electrons"}, "method": {"name": "Boltzmann equation at a constant relaxation time, on HSE06's bands with spin–orbit coupling, as our own script fitted them to its levels and r²SCAN's", "program": "The DFT code and BoltzTraP2 26.3.1", "known_error": "In our tests on 16 doped crystals with gaps under 1 eV in r²SCAN, it missed 66 measured coefficients by 20 μV/K in the median, and nine in ten by under 70."}, "notes": ["BoltzTraP2 interpolated the bands from 387 k-points that symmetry leaves distinct, and misses further points near the edges by about 1 meV.", "Each mass is that of one parabolic band with as many electrons and the same conductivity or Seebeck coefficient.", "The values without an axis are for grains of all orientations side by side.", "While one sign of carrier conducts, the coefficient depends on how the relaxation time changes with energy, and not on its length. The second set of values has scattering in proportion to the density of states, which in doped crystals missed measurements by more, nearly always falling short, and sometimes had the wrong sign.", "The highest power factor is sought among the dopings of 10¹⁷ to 10²¹ per cm³ that give the coefficient the carriers' own sign, and leave the Fermi level within 0.5 eV of the gap.", "Doping only moves the Fermi level in the static crystal's bands, which is crude at 10²¹ per cm³. Phonon drag and polarons are left out, and whether the crystal can be so doped or so heated isn't calculated."], "caution": "Some of these results are doubtful; see the notes after them.", "structure": {"cell": {"a": 3.139, "c": 17.389}, "sites": [["Cu", "3a", 0, 0, 0], ["Ta", "3b", 0, 0, 0.5], ["N", "6c", 0, 0, 0.1061]], "relaxed_in": "r²SCAN", "starting_structure": "a calculated one from the Materials Project"}, "values": {"net_doping_per_cm3": [1e+18, 1e+19, 1e+20, 1e+21], "seebeck_coefficient_microvolt_per_K": {"300 K": [-585, -389, -204, -56], "600 K": [-674, -476, -280, -103], "900 K": [-720, -522, -325, -139]}, "seebeck_coefficient_with_scattering_by_density_of_states_microvolt_per_K": {"300 K": [-501, -307, -145, -41], "600 K": [-621, -424, -236, -78], "900 K": [-675, -479, -284, -107]}, "seebeck_coefficient_by_axis_microvolt_per_K": {"a": {"300 K": [-585, -388, -204, -56], "600 K": [-674, -476, -281, -103], "900 K": [-721, -523, -326, -140]}, "c": {"300 K": [-586, -389, -204, -55], "600 K": [-674, -476, -280, -101], "900 K": [-718, -520, -323, -136]}}, "conductivity_over_relaxation_time_1e18_per_ohm_m_s": {"300 K": [0.064, 0.63, 6.2, 56], "600 K": [0.059, 0.59, 5.8, 54], "900 K": [0.056, 0.56, 5.5, 52]}, "conductivity_over_relaxation_time_by_axis_1e18_per_ohm_m_s": {"a": {"300 K": [0.069, 0.69, 6.8, 61], "600 K": [0.064, 0.64, 6.4, 59], "900 K": [0.061, 0.61, 6.0, 57]}, "c": {"300 K": [0.052, 0.52, 5.1, 46], "600 K": [0.048, 0.48, 4.8, 44], "900 K": [0.045, 0.45, 4.5, 42]}}, "undoped_seebeck_coefficient_microvolt_per_K": {"900 K": -120}, "undoped_seebeck_coefficient_with_scattering_by_density_of_states_microvolt_per_K": {"900 K": 568}, "undoped_seebeck_coefficient_by_axis_microvolt_per_K": {"a": {"900 K": -117}, "c": {"900 K": -128}}, "undoped_conductivity_over_relaxation_time_1e18_per_ohm_m_s": {"900 K": 0.0015}, "undoped_conductivity_over_relaxation_time_by_axis_1e18_per_ohm_m_s": {"a": {"900 K": 0.0017}, "c": {"900 K": 0.0012}}, "undoped_carriers_of_each_sign_per_cm3": {"900 K": 1.5e+16}, "fermi_level_above_the_conduction_band_bottom_eV": {"300 K": [-0.1, -0.04, 0.03, 0.17], "600 K": [-0.27, -0.15, -0.03, 0.16], "900 K": [-0.46, -0.28, -0.1, 0.14]}, "conductivity_mass_in_electron_masses": {"300 K": [0.44, 0.44, 0.45, 0.51], "600 K": [0.48, 0.48, 0.48, 0.52], "900 K": [0.51, 0.51, 0.51, 0.55]}, "seebeck_mass_in_electron_masses": {"300 K": [2.0, 2.1, 2.1, 1.9], "600 K": [2.0, 2.0, 2.0, 1.9], "900 K": [1.9, 1.9, 1.9, 1.8]}, "highest_power_factor_over_relaxation_time_1e10_W_per_m_K2_s": {"300 K": 29, "600 K": 65, "900 K": 100}, "doping_at_that_power_factor_per_cm3": {"300 K": 2e+20, "600 K": 5e+20, "900 K": 7e+20}, "seebeck_coefficient_at_that_power_factor_microvolt_per_K": {"300 K": -146, "600 K": -157, "900 K": -162}, "gap_of_these_bands_eV": 1.45}, "ground_state": {"method": "r²SCAN", "program": "dft", "energy_above_hull_meV_per_atom": 149, "magnetic_order": "none"}, "notes_on_the_results": {"notes": ["The bands are r²SCAN's, corrected by a fit to HSE06's own levels at 74 k-points. Near the edges the fit misses a point that is left out of it by about 4 meV, on average.", "The bands have a gap of 1.45 eV, against a gap of 0.68 eV in r²SCAN with spin–orbit coupling.", "Within 0.3 eV of their bottom, the conduction bands have minima at the zone-boundary point k = (0.5, 0, 0.5) (3 valleys). Here k is in the reciprocal axes of the conventional cell. Valleys with a barrier of under 15 meV between them count as one.", "The undoped values hang on the gap, and the coefficient above all on the assumption that electrons and holes have the same relaxation time. At 900 K the two sets disagree even in its sign, so the bands alone don't settle it. At 900 K they hold only for a perfect crystal, since a real one's defects can outnumber so few carriers. At 300 and 600 K the gap is too wide for the sums to give them.", "The remaining notes are on the crystal's structure and ground state.", "At its size, the gap in r²SCAN is typically 20 to 40% too narrow, by our tests, and can be under half the real one."]}, "run_times": {"this_property": ["r²SCAN+SOC single point with band energies, 6 runs (4 atoms, 400 k-points): from 7 s (bands at 40 k-points) to 21 s (bands at 137 k-points) on 4 vCPUs (AMD EPYC), summing to 86 s.", "Gaussian-process model of a hybrid's correction to the bands, 3 runs: 1 to 2 s each on 4 vCPUs (AMD EPYC), summing to 4 s.", "HSE06+SOC single point with band energies, 2 runs (4 atoms, 196 k-points, light settings): 32 s (bands at 26 k-points) and 39 s (bands at 20 k-points) on 16 vCPUs (AMD EPYC).", "BoltzTraP2, band interpolation and Boltzmann transport (4 atoms, 4 bands, 387 irreducible k-points): 11 s on 4 vCPUs (AMD EPYC).", "BoltzTraP2, band interpolation and search for valleys (4 atoms, 4 bands, 387 irreducible k-points): 8 s on 4 vCPUs (AMD EPYC).", "Together these used 26 vCPU-minutes."]}}